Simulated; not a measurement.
{"formula": "ScAl3N4", "space_group": "Cm", "property": "surface energy and band edges", "of": {"face": "(0 0 1)", "terminations": ["N, with Al at 0.51 Å beneath it as cut", "N, with Al at 1.02 Å beneath it as cut"]}, "method": {"name": "r²SCAN on a slab, with HSE06 for the band edges that are marked so", "program": "dft", "known_error": "We haven't tested such a face's values against measurement."}, "notes": ["The surface stress is rough: in our test on one face of a metal, it went from 0.8 to 1.9 N/m with the mesh and the thickness.", "The cut breaks 10.8 Al–N (1.91 to 1.92 Å) and 5.4 Sc–N (2.06 Å) bonds per nm², for the two new faces together.", "The slab's two sides differ, so its energy and stress are their means, and any pair of numbers is in the order of the terminations.", "The slab is bare and stoichiometric. A learned potential (PET-OMat) chose its cut and starting positions, from which r²SCAN relaxed it, with its middle held. A reconstruction may have been missed.", "The remaining notes are on the crystal's structure and ground state.", "The gap in r²SCAN is typically 20 to 30% too narrow, by our tests."], "caution": "Some of these results are doubtful; see the notes after them.", "structure": {"cell": {"a": 11.564, "b": 3.205, "c": 5.596, "beta": 118.94}, "sites": [["Sc", "2a", 0, 0, 0], ["Al", "2a", 0.2402, 0, 0.8994], ["Al", "2a", 0.4946, 0, 0.4882], ["Al", "2a", 0.7479, 0, 0.4151], ["N", "2a", 0.052, 0, 0.6956], ["N", "2a", 0.3007, 0, 0.2941], ["N", "2a", 0.5628, 0, 0.2479], ["N", "2a", 0.7946, 0, 0.7943]], "relaxed_in": "r²SCAN", "starting_structure": "an ordered model of a disordered alloy, made by putting other elements into a structure from the Materials Project or the Crystallography Open Database and relaxing it with the learned potential PET-OMat", "slab": {"atoms": 40, "thickness_A": 24.5, "surface_cell": {"a": 3.21, "b": 6.0, "gamma": 74.5}}}, "values": {"mean_surface_energy_J_per_m2": 2.57, "ionisation_energy_eV": null, "electron_affinity_eV": null, "mean_tensile_surface_stress_averaged_over_directions_N_per_m": 1.1, "outer_atoms_move_out_from_slab_middle_A": [{"N": -0.26}, {"N": -0.38}]}, "ground_state": {"method": "r²SCAN", "program": "dft", "energy_above_hull_meV_per_atom": 157, "magnetic_order": "none"}, "notes_on_the_results": {"notes": ["Once relaxed, the slab seems to have an electric field inside, which tilts its levels from one face to the other. So its levels are unreliable, and aren't given as values.", "Relaxing forms new Al–N bonds of 1.88 Å in place of severed ones.", "It moves N atoms by up to 1.2 Å, so the values are of a face that has rearranged, and may no longer end as it was cut.", "The slab has no gap, because its faces have states of their own or charge passes between them. Moments or a larger reconstruction could open a gap and lower the energy.", "The surface stress isn't converged with thickness: a thinner slab gives 0.9 N/m.", "Another cut of this face, which the learned potential puts about as low or lower, wasn't calculated to the end or failed a check."]}, "run_times": {"this_property": ["The learned potential PET-OMat, first guess at the structure, which DFT may not use (8 atoms): 8 s on 4 vCPUs (Intel Xeon).", "The learned potential PET-OMat, screening and relaxations of candidate slabs, 4 runs (at most 128 atoms): from 41 s (1 face) to 5.8 min (14 faces) on 16 vCPUs, summing to 8.4 min.", "r²SCAN relaxation in a fixed cell (56 atoms, 6 k-points, cell with vacuum, 5 steps): 73 s on 4 vCPUs (Intel Xeon 6975P-C).", "r²SCAN relaxation in a fixed cell, 6 runs (cell with vacuum): from 12 s (24 atoms, 15 k-points, 5 steps) to 1.9 min (40 atoms, 84 k-points, 6 steps) on 16 vCPUs (AMD EPYC), summing to 3.7 min.", "r²SCAN single point, 7 runs: from 8 s (8 atoms, 140 k-points) to 43 s (56 atoms, 8 k-points, cell with vacuum) on 4 vCPUs, summing to 1.7 min.", "r²SCAN single point, 19 runs: from 10 s (24 atoms, 28 k-points, cell with vacuum) to 2.2 min (40 atoms, 170 k-points, cell with vacuum) on 16 vCPUs (AMD EPYC), summing to 13 min.", "r²SCAN single point with band energies, 2 runs (cell with vacuum): 44 s (48 atoms, 16 k-points, bands at 29 k-points) and 75 s (88 atoms, 8 k-points, bands at 22 k-points) on 16 vCPUs (AMD EPYC).", "r²SCAN single point with band energies, 2 runs (8 atoms, bands at 1 k-point): 5 s (72 k-points) and 5 s (80 k-points) on 4 vCPUs (Intel Xeon).", "HSE06 single point with band energies (8 atoms, 72 k-points, bands at 6 k-points): 11 s on 16 vCPUs (AMD EPYC).", "HSE06 single point, 3 runs (cell with vacuum): from 1.9 min (32 atoms, 6 k-points) to 8.4 min (56 atoms, 6 k-points) on 16 vCPUs (AMD EPYC), summing to 16 min.", "Together these used 12 vCPU-hours.", "These runs were for 6 cuts of its faces together."]}}